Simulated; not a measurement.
{"formula": "Ba5Si8O21", "space_group": "C2/c", "property": "surface energy and band edges", "of": {"face": "(1 0 1)", "termination": "Ba, with half a plane of Ba at 0.68 Å, O at 0.82 Å, O at 1.28 Å and BaO at 1.94 Å beneath it as cut"}, "method": {"name": "r²SCAN on a slab", "program": "dft"}, "notes": ["Those differ slightly, which adds to the error of any difference between the runs, and can by itself fail a check.", "The cut isn't flat, but goes round some atoms.", "The slab is bare and stoichiometric. A learned potential (PET-OMat) chose its cut and starting positions, from which r²SCAN relaxed it.", "The remaining notes are on the crystal's structure and ground state.", "The gap in r²SCAN is typically 20 to 30% too narrow, by our tests."], "caution": "Some of these results are doubtful; see the notes after them.", "structure": {"cell": {"a": 32.902, "b": 4.706, "c": 13.919, "beta": 98.02}, "sites": [["Ba", "4a", 0, 0, 0], ["Ba", "8f", 0.1119, 0.4835, 0.4445], ["Ba", "8f", 0.2181, 0.02, 0.8836], ["Si", "8f", 0.0494, 0.0774, 0.777], ["Si", "8f", 0.0714, 0.4271, 0.1608], ["Si", "8f", 0.1651, 0.4393, 0.209], ["Si", "8f", 0.193, 0.0592, 0.6012], ["O", "4e", 0, 0.9452, 0.25], ["O", "8f", 0.0435, 0.5032, 0.0624], ["O", "8f", 0.0627, 0.4083, 0.7598], ["O", "8f", 0.0649, 0.0086, 0.3859], ["O", "8f", 0.0676, 0.0921, 0.1896], ["O", "8f", 0.1194, 0.4802, 0.1466], ["O", "8f", 0.1599, -0.0234, 0.0062], ["O", "8f", 0.1677, 0.5139, 0.3204], ["O", "8f", 0.18, 0.1109, 0.1971], ["O", "8f", 0.1957, 0.3882, 0.6458], ["O", "8f", 0.2388, -0.0089, 0.581]], "relaxed_in": "r²SCAN", "starting_structure": "a measured one from the Crystallography Open Database", "slab": {"atoms": 136, "thickness_A": 12.1, "surface_cell": {"a": 4.71, "b": 37.47, "gamma": 90.0}}}, "values": {"surface_energy_J_per_m2": null, "ionisation_energy_eV": null, "electron_affinity_eV": null}, "ground_state": {"method": "r²SCAN", "program": "dft", "energy_above_hull_meV_per_atom": 4, "magnetic_order": "none"}, "notes_on_the_results": {"notes": ["More than 3.5 Å below the face, neighbouring atoms move 1.3 Å against each other as the slab relaxes, so it may no longer be a piece of this crystal. So its figures are unreliable, and none is given as a value.", "The cut breaks 20.4 Ba–O (2.75 to 3.24 Å) bonds per nm², besides 1.1 Ba–O (3.49 Å) contacts, for the two new faces together."], "on_the_method": {"known_error": "None applies, since it gives no value."}}, "run_times": {"this_property": ["The learned potential PET-OMat, first guess at the structure, which DFT may not use (68 atoms): 16 s on 4 vCPUs (Intel Xeon).", "The learned potential PET-OMat, screening and relaxations of candidate slabs, 5 runs: from 12 s (at most 128 atoms) to 12 min (at most 200 atoms, 6 faces) on 16 vCPUs, summing to 30 min.", "r²SCAN relaxation in a fixed cell, 3 runs (cell with vacuum): from 36 s (68 atoms, 8 k-points, 7 steps) to 12 min (136 atoms, 4 k-points, 32 steps) on 16 vCPUs (AMD EPYC), summing to 14 min.", "r²SCAN single point, 10 runs: from 10 s (68 atoms, 3 k-points, cell with vacuum) to 10 min (136 atoms, 48 k-points, cell with vacuum) on 16 vCPUs, summing to 22 min.", "r²SCAN single point with band energies, 2 runs (10 k-points): 15 s (68 atoms, bands at 1 k-point) and 2.5 min (136 atoms, bands at 18 k-points, cell with vacuum) on 16 vCPUs (AMD EPYC).", "HSE06 single point (68 atoms, 10 k-points): 42 s on 32 vCPUs (AMD EPYC).", "HSE06 single point (68 atoms, 3 k-points, cell with vacuum): 15 min on 16 vCPUs (Intel Xeon).", "Together these used 23 vCPU-hours.", "These runs were for 3 cuts of its faces together."]}}